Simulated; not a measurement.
{"defect": "La in place of Mo", "place": "in the electrode's outer plane at interface 1", "stack": "amorphous Al₂O₃ between Mo(110) electrodes with 6.2 more O per nm²", "series": ["The electrode's outermost Mo site at interface 1, in a stack of amorphous Al₂O₃ between Mo(110) electrodes with 6.2 more O per nm², by what takes it", "La in place of Mo, in a stack of amorphous Al₂O₃ between Mo(110) electrodes with 6.2 more O per nm², by its depth"], "model": "The clean cell has 259 atoms and an area of 112 Å², with sides of 10.3 and 10.9 Å. It repeats the electrode and the oxide with no vacuum, so it's a shorted capacitor with two interfaces, whose outer planes of metal are 19.3 Å apart. The electrode is 5 atomic planes of bcc Mo(110). It has r²SCAN's lattice. The oxide has 7 O atoms beyond its formula for each interface. So thin a glass lies partly in layers along the electrodes. The learned potential PET-MAD melted the oxide and cooled it over 19 ps to its bulk's density, with springs that kept the electrode whole and the layers from mixing. r²SCAN took one of 3 such stacks, in which less space charge was frozen than in the lowest, tried 14 local disturbances on it (none of the last round lowered it by over 0.06 eV), and relaxed its atoms and period. It is one model, and a real interface has many structures. A barrier comes from a straight line through the oxide's inner potentials, extended towards the metal, though in a glass they can bend. ", "method": "Plane-wave PAW DFT, with waves that fade out about a cutoff of 510 eV and end at 561, a shifted 2×2×1 k-mesh and 0.2 eV of Gaussian smearing, extrapolated to none. The meta-GGA r²SCAN relaxed all the atoms. The screened hybrid HSE06, the meta-GGA LAK and the GGA PBEsol are single points on its structures. Each functional's last run had a search for lower electronic states, and a free spin unless a note says otherwise. A hybrid gives the oxide the widest gap of these, and is the least suited to the metal. The learned potential PET-MAD relaxed 11 starts at this site. r²SCAN relaxed 2 of the resulting forms. Before r²SCAN's lowest form was chosen, another learned potential relaxed 64 distortions of the best so far, and r²SCAN relaxed 1 of the new forms that it gave. The lattice is the clean stack's. Every formation energy includes r²SCAN's step to a 4×4×1 mesh, which is +0.02 eV. The oxide's band edges are its bulk's in the same functional, lined up by the potential at its inner atoms. A glass's lie in the tails of its bands. The cell is neutral, so any charge on the defect comes from the electrodes, whose Fermi level sets it. Every value is for this cell's 8.9 × 10¹³ defects per cm², with no correction to a lone defect. Inside the oxide that density favours smaller charges, lowers a positive defect's levels and raises a negative one's. No value has vibrations or temperature.", "known_errors": "Against 10 measured barriers for electrons, in stacks with stoichiometric interfaces, HSE06 was 1.34 eV off on average (42% of their size), mostly too low. That failed our check, as it did no better between like cases than predicting no change. Against 8 measured barriers for electrons, in stacks with oxidised interfaces, HSE06 was 0.80 eV off on average (25% of their size), mostly too low. That failed our check, as it did no better between like cases than predicting no change. A defect's shift of the barrier had the measured sign in 9 of 9 cases in HSE06, as a median over sites, though 7 of those medians were under 0.1 eV. No formation energy or size of a shift was checked. Where this model's barriers differ from a real gate's, a defect inside the oxide can take another charge there, and its energy differs by about its charge times that. In r²SCAN, doubling the cell's area (at one k-point) lowered the formation energies of charged defects inside the oxide by 0.07 to 0.21 eV in HfO₂ (four cases, averaging 3.5% of their mean size) and by 0.4 to 0.5 eV in SiO₂ (three, 23%). It moved two in amorphous Al₂O₃ by −0.1 and +0.7 eV, the second of which had rebuilt the small cell's glass, and two at an interface by up to 0.06 eV. A harder search, from other random starts, agreed within 0.02 eV in 22 of 23 sampled cases, and lowered one O vacancy in a glass by 1.4 eV (23%). Both used only PET-MAD. Further starts from another learned potential lowered 5 of 50 cases by over 0.1 eV, by a median of 0.4 eV (19%) and up to 4.8, and the method says whether this case had those. No search annealed, so a lower form can still be missed, above all in a glass.", "notes": ["The barrier's shift is this form's, and not the defect's in general. In r²SCAN another form is 0.01 eV higher, and at this cell's density shifts it by +0.04 eV instead of +0.15."], "conventions": "A formation energy exchanges atoms with double hcp La and bcc Mo. A solid element has its r²SCAN structure and no spin, and a hybrid's energy for a metal is a doubtful zero. Edges and peaks count from the Fermi level, and the near atoms' places from the defect, with z rising through the oxide from interface 1 to 2. The barrier runs from the Fermi level to the oxide's conduction edge. The bands' shift fades towards a far electrode because the two are shorted. The barrier's shift follows that of the bands back to the nearer interface, and a positive one raises the electrode's effective work function.", "the_site_in_the_clean_stack_in_r²SCAN": [{"atom": "Mo72", "bonds_angstrom": ["O 2.29", "O 2.29", "O 2.38", "Mo 2.50", "Mo 2.73", "Mo 2.84", "Mo 2.92", "Mo 3.26", "Mo 3.29"], "bader_charge": 0.61}], "formation_energy_eV": {"HSE06": -1.78, "LAK": -0.97, "r²SCAN": -1.61, "PBEsol": -1.78}, "electron_barrier_of_the_clean_interface_eV": {"HSE06": 1.79, "LAK": 1.5, "r²SCAN": 1.46, "PBEsol": 1.01}, "shift_of_that_barrier_eV": {"HSE06": 0.16, "LAK": 0.15, "r²SCAN": 0.15, "PBEsol": 0.14}, "agreement_of_the_functionals": {"formation_energy": "the same sign in all, with a spread of 0.81 eV, or 53% of its mean size", "shift_of_the_barrier": "the same sign in all, with a spread of 0.02 eV, or 13% of its mean size"}, "relaxed_structure": {"r²SCAN": {"bonds_angstrom": {"La260": {"O216": 2.35, "O163": 2.38, "O165": 2.45, "Mo68": 2.82, "Mo55": 3.21, "Mo60": 3.22, "Mo75": 3.43, "Mo59": 3.53}}, "new_bonds_between_host_atoms_angstrom": {"Al120–O193": 2.0}, "largest_move_of_a_host_atom_angstrom": {"within 5 Å": 0.41, "beyond": 0.15}, "near_atoms_angstrom": {"La260": [0.0, 0.0, 0.0], "O216": [-2.08, -0.77, 0.77], "O163": [0.6, 0.28, 2.28], "O165": [1.52, -1.77, 0.75], "Mo68": [-0.22, 2.74, -0.61], "Mo73": [-2.84, 0.61, -0.68], "Mo79": [2.93, -0.56, -0.62], "Mo76": [0.13, -3.08, -0.54], "Al201": [1.5, -1.24, 2.54], "Mo55": [1.17, 1.04, -2.81], "Mo60": [-1.25, -1.09, -2.76], "O215": [-0.31, 2.9, 1.51], "Mo77": [-2.41, -2.24, -0.57], "Al197": [0.54, 1.95, 2.74], "Mo75": [2.42, 2.35, -0.67], "Mo59": [1.37, -1.66, -2.79], "Mo56": [-1.46, 1.66, -2.83]}}}, "other_minima_without_the_electronic_search": {"r²SCAN": [{"eV_higher": 0.73, "bonded_to": "seven Mo and three O"}]}, "electrons": {"HSE06": {"oxide_edges_nearest_the_defect_in_the_clean_stack_eV": {"valence": -3.65, "conduction": 1.79}, "bader_charges": {"La260": 1.54, "O216": -1.42, "O163": -1.65, "O165": -1.44, "Mo68": 0.19, "Mo55": -0.01, "Mo60": 0.0}, "their_changes_from_the_clean_stack": {"O216": -0.06, "O163": -0.02, "O165": -0.02, "Mo68": -0.12, "Mo55": -0.06, "Mo60": -0.03}, "spin_on_the_near_atoms_muB": 0.0, "shift_of_the_oxide's_bands_eV_by_distance_from_that_interface": {"4 Å": 0.15, "7 Å": 0.11, "10 Å": 0.07, "13 Å": 0.03, "16 Å": 0.01}}, "LAK": {"oxide_edges_nearest_the_defect_in_the_clean_stack_eV": {"valence": -2.98, "conduction": 1.5}, "bader_charges": {"La260": 1.55, "O216": -1.43, "O163": -1.66, "O165": -1.45, "Mo68": 0.19, "Mo55": 0.0, "Mo60": 0.02}, "their_changes_from_the_clean_stack": {"O216": -0.06, "O163": -0.01, "O165": -0.02, "Mo68": -0.13, "Mo55": -0.07, "Mo60": -0.03}, "spin_on_the_near_atoms_muB": 0.0, "shift_of_the_oxide's_bands_eV_by_distance_from_that_interface": {"4 Å": 0.14, "7 Å": 0.1, "10 Å": 0.06, "13 Å": 0.02, "16 Å": 0.0}}, "r²SCAN": {"oxide_edges_nearest_the_defect_in_the_clean_stack_eV": {"valence": -2.92, "conduction": 1.46}, "bader_charges": {"La260": 1.5, "O216": -1.4, "O163": -1.65, "O165": -1.43, "Mo68": 0.2, "Mo55": -0.01, "Mo60": 0.0}, "their_changes_from_the_clean_stack": {"O216": -0.06, "O163": -0.02, "O165": -0.02, "Mo68": -0.11, "Mo55": -0.06, "Mo60": -0.03}, "spin_on_the_near_atoms_muB": 0.0, "shift_of_the_oxide's_bands_eV_by_distance_from_that_interface": {"4 Å": 0.14, "7 Å": 0.1, "10 Å": 0.06, "13 Å": 0.02, "16 Å": 0.0}}, "PBEsol": {"oxide_edges_nearest_the_defect_in_the_clean_stack_eV": {"valence": -2.6, "conduction": 1.01}, "bader_charges": {"La260": 1.4, "O216": -1.35, "O163": -1.6, "O165": -1.37, "Mo68": 0.2, "Mo55": -0.02, "Mo60": -0.01}, "their_changes_from_the_clean_stack": {"O216": -0.07, "O163": -0.02, "O165": -0.02, "Mo68": -0.09, "Mo55": -0.06, "Mo60": -0.03}, "spin_on_the_near_atoms_muB": 0.0, "shift_of_the_oxide's_bands_eV_by_distance_from_that_interface": {"4 Å": 0.13, "7 Å": 0.09, "10 Å": 0.06, "13 Å": 0.02, "16 Å": 0.01}}}, "run_times": ["search of the defect's forms with the learned potential PET-MAD (259 atoms): 165 s on 16 vCPUs (Intel Xeon).", "relaxation with r²SCAN, 4 runs (259 atoms): 69 to 302 s each on 16 vCPUs (AMD EPYC, Intel Xeon).", "single point with r²SCAN, 4 runs (259 atoms): 315 to 1,325 s each on 16 vCPUs (AMD EPYC, Intel Xeon).", "relaxations with a learned potential, and not DFT (259 atoms): 17 s on one shared H100.", "single point with HSE06, 2 runs (259 atoms): 155 to 182 s each on one H200.", "single point with LAK, 2 runs (259 atoms): 894 to 1,595 s each on 16 vCPUs (AMD EPYC).", "single point with PBEsol, 2 runs (259 atoms): 379 to 694 s each on 16 vCPUs (AMD EPYC)."]}